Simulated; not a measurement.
{"formula": "CaMgGa2", "space_group": "P4/mmm", "property": "relaxed structure and formation energy", "method": {"name": "r²SCAN", "program": "dft", "known_error": "On alloys and other crystals with few anions or none in our tests, it missed measured formation enthalpies by 0.05 eV per atom and volumes by 1.5% on average. Its competing phases and elements may have used any of our builds. Put on one zero, their energies agreed within 0.13 meV per atom in nine of ten, but about one magnetic run in fifty ended in another state."}, "notes": ["A learned potential took the relaxation's first steps, and DFT finished it. No distortion of lower symmetry was looked for, except any that an order of spins or orbitals brings, so the crystal may be unstable against one.", "The hull is built from a list of measured and predicted phases of these elements, in the same method. Most of those were relaxed by a learned potential and then loosely by DFT, which in a few left the potential's cell as it was.", "The states at the Fermi level are averaged over about 0.1 eV.", "The formation energy is relative to fcc Ca, hcp Mg and α-Ga."], "values": {"formation_energy_eV_per_atom": -0.352, "energy_above_hull_meV_per_atom": 100, "cohesive_energy_eV_per_atom": 2.72, "band_gap_eV": 0.0, "states_at_fermi_level_per_eV_per_atom": 0.27, "unenhanced_sommerfeld_coefficient_mJ_per_K2_per_mol_of_atoms": 0.64, "density_g_per_cm3": 4.02, "volume_Å3_per_atom": 21.03, "magnetic_order": "none", "dimensions_of_bonding": 3, "is_polar": false, "nearest_neighbours_Å": {"Mg–Ga": 2.86, "Ca–Ga": 3.19}, "neighbours": {"Ca": "8 Ga at 3.19 Å, 4 Ca at 3.47 Å and 2 Mg at 3.50 Å", "Mg": "8 Ga at 2.86 Å, 4 Mg at 3.47 Å and 2 Ca at 3.50 Å", "Ga": "4 Mg at 2.86 Å, 1 Ga at 2.93 Å and 4 Ca at 3.19 Å"}, "lowest_mixture_of_other_formulas": [{"formula": "CaMg2Ga2", "space_group": "I4/mmm", "share_of_atoms": 0.625, "formation_energy_eV_per_atom": -0.363, "structure_is_from": "Alexandria"}, {"formula": "CaGa2", "space_group": "P6_3/mmc", "share_of_atoms": 0.375, "formation_energy_eV_per_atom": -0.601, "structure_is_from": "the Materials Project"}], "energy_above_that_mixture_meV_per_atom": 100}, "structure": {"cell": {"a": 3.467, "c": 6.998}, "sites": [["Ca", "1a", 0, 0, 0], ["Mg", "1b", 0, 0, 0.5], ["Ga", "2h", 0.5, 0.5, 0.2907]], "relaxed_in": "r²SCAN", "before_relaxation": {"source": "a calculated one from the Alexandria database", "space_group": "P4/mmm", "cell": {"a": 3.504, "c": 7.06}, "sites": [["Ca", "1a", 0, 0, 0], ["Mg", "1b", 0, 0, 0.5], ["Ga", "2h", 0.5, 0.5, 0.2893]]}}, "notes_on_the_results": {"notes": ["Another structure of this formula, one from Alexandria in space group Pnma, lies 73 meV per atom below the crystal. That structure has a formation energy of −0.425 eV per atom and 22.9 Å³ per atom, and is listed with 16 atoms in its primitive cell. On its own mesh of k-points, that structure's gap is zero in r²SCAN.", "No moments survive from a start with parallel spins."]}, "run_times": {"relaxation_and_ground_state": ["The learned potential PET-MAD, first guess at the structure, which DFT may not use (4 atoms): 13 s on 4 vCPUs (AMD EPYC).", "r²SCAN single point, 3 runs (4 atoms): from 7 s (384 k-points, light settings) to 10 s (384 k-points, spin-polarised, light settings) on 4 vCPUs (Intel Xeon), summing to 27 s.", "r²SCAN relaxation (4 atoms, 432 k-points, 5 steps): 11 s on 4 vCPUs (Intel Xeon).", "r²SCAN relaxation (4 atoms, 2,560 k-points, 6 steps): 5 s on 16 vCPUs (AMD EPYC).", "r²SCAN single point with band energies (4 atoms, 512 k-points, bands at 228 k-points): 16 s on 4 vCPUs (Intel Xeon).", "Together these used 5.8 vCPU-minutes."]}}